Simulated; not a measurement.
{"film": "amorphous In–Ga–Zn oxide (In:Ga:Zn = 1:1:2)", "defect": "two H in an oxygen vacancy", "method": "Plane-wave PAW DFT in VASP 6.6.1, with the potentials In_d, Ga_d_GW, Zn, O and H, at 450 eV, in a periodic amorphous cell of about 72 metal atoms, made self-consistent at the one k-point (¼, ¼, ¼). Each run begins with a rough one in PBEsol, which in a charged cell gives a BRMIX warning, as it starts from neutral atoms. Every run is a single point at a structure that r²SCAN relaxed in our DFT code, in a cell that a learned potential had quenched. A defect's structure is a minimum from a search about one site. It needn't be the lowest there, nor its charge the stable one. The cell has one defect for about 100 O, and a uniform background cancels any charge. Its O are matched to the perfect film's by the least movement, which also names any vacant site, and a distance from the defect is from the nearest of that site and its H. r²SCAN and LAK are meta-GGAs, and HSE06 is a screened hybrid. A quadrupole coupling, as NMR sees it, is C_Q = eQV_zz/h, where V_zz is the largest principal value in size of the electric field gradient at the nucleus, with the atoms at rest and no spin. η is that tensor's asymmetry, from 0 to 1, and near 1 the sign of C_Q means little. Q is 2.85783 for ²H, −25.58 for ¹⁷O, 772 for ¹¹⁵In, 107 for ⁷¹Ga and 122 for ⁶⁷Zn, in mb (Pyykkö, Mol. Phys. 116, 1328, 2018), the last good to 8%. The cores are frozen, so their polarisation is left out. The atoms described are any H, any hydroxyl's O, the nearest metal to any H on metal and, where electrons are trapped, the nearby metal or pair of metals whose spheres gain most s electrons in r²SCAN. Beside an H, those must also match the metals that hold the electrons in our DFT code. If that leaves no O or no metal, the most changed one is added, which is that within 4 Å whose 1s level the defect moves most, up or down. In, Ga and Zn count as bonded to O within 2.65, 2.35 and 2.5 Å, and to H within 2.45, 2.2 and 2.25, and H to O within 1.3.", "film's_making": "The film is modelled by 8 cubic, periodic and stoichiometric cells of 162 atoms, with no surface and no hydrogen of their own. A learned potential cooled each from a melt, at 30 K/ps from 1,900 to 700 K, at no pressure. Most compositions were cooled more slowly, but those like this one then tend to crystallise. r²SCAN relaxed the cells to zero pressure, though a cube keeps a shear stress of about 1 GPa, and aged them: it put a vacancy (neutral, and +2) or a proton at each O, or a hydride beside each metal atom, relaxed, undid that and relaxed again, and kept any form that was over 0.04 eV lower with no O–O or metal–metal bond. A wider search can still find lower ones. A sputtered or ALD film isn't made so, and its structure may differ.", "known_errors": "Against PySCF's r²SCAN with all electrons in 11 small molecules, the gradients at In, Ga and Zn were on average 10 to 12% too small with the usual potentials, and 2 to 4% with semicore ones, which free the next s and p shells. With either they were about 4% too small at O, and 3% too large at H. In four cells of amorphous InGaZnO₄, semicore potentials raised In's by 10%, Ga's by 9% and Zn's by 4%. No value here is corrected for that. In five defects' cells with the usual potentials, a cutoff of 600 eV or four k-points moved an element's in r²SCAN by under 1% on average. No larger cell was tried, and no second code has repeated a film.", "lab_check": "Against seven measured couplings of Zn, Ga and O in crystalline oxides and hydroxides, r²SCAN's median miss was 20%, which misses our bar of 15%, LAK's 20% and HSE06's 18%. r²SCAN's were 20 to 26% too small at three Ga, 43% at the one Zn, and up to 17% too large at three O. With semicore potentials, which we tried afterwards, its median miss was 18%. We found none at In or H, or in a film.", "series": "Quadrupole couplings: pairs of H in oxygen vacancies in amorphous In–Ga–Zn oxide (In:Ga:Zn = 1:1:2)", "cell": {"name": "cell 5, site 81", "atoms_with_no_defect": "In18 Ga18 Zn36 O90", "side_Å": 12.83, "film's_density_g/cm³": 5.67}, "charge": "+2", "hydrogen_is": "one H on metal and a hydroxyl", "metals_about_the_vacant_site_in_the_perfect_film": "InGaZn2", "atoms_within_4_Å_of_the_defect_or_described_below,_by_their_numbers_in_this_cell,_xyz_in_Å": "the vacant site: 0.21 0.20 0.40; H 161: 0.00 0.00 0.00; H 162: -3.30 -0.29 1.07; O 159: -3.15 0.62 0.78; Zn 38: -0.43 -1.62 -0.06; Zn 65: -1.46 0.90 -0.33; In 10: 2.04 0.77 -0.70; O 153: 1.37 2.29 0.65; Ga 18: 0.59 1.74 2.25; Zn 55: -4.83 1.18 -0.29; O 85: -1.08 2.17 1.56; In 8: -2.86 1.96 2.70; Zn 58: -2.71 -3.07 0.99; O 91: 0.86 0.17 3.21; O 72: 0.79 -2.53 -1.20; O 156: -2.11 -2.38 -0.67; O 160: -2.37 0.34 3.82; Zn 54: -3.17 -1.20 -1.76; O 84: 1.23 0.92 -2.57; O 93: -0.89 -2.20 1.85; O 137: -0.88 2.61 -1.27; O 134: -4.89 -0.39 -1.53; O 143: -2.16 0.42 -2.20; O 116: -4.37 -3.23 1.94; Zn 70: -0.93 -1.04 3.38; O 150: 1.91 -2.49 1.66; O 141: -6.38 1.25 0.80; O 77: 3.32 -0.87 -0.88; Zn 42: 2.52 -2.45 -0.16; Zn 56: 2.46 -1.11 2.83; O 115: -4.33 3.17 1.84; Ga 28: 0.33 2.51 -2.68; In 6: -0.44 3.88 0.34; O 101: 6.07 -1.92 0.29; O 107: -4.31 2.90 -1.12", "nuclei": [{"nucleus": "²H of atom 161", "is": "an H on metal", "neighbours_(and_how_many_O_each_metal_has)": "Zn at 1.68 Å (3 O), Zn at 1.74 Å (4 O), In at 2.29 Å (4 O); nearest O at 2.74 and 2.88 Å", "C_Q_MHz": {"r²SCAN": -0.041, "LAK": -0.042, "HSE06": -0.043}, "η": {"r²SCAN": 0.64, "LAK": 0.64, "HSE06": 0.61}}, {"nucleus": "²H of atom 162", "is": "a hydroxyl's H", "neighbours_(and_how_many_O_each_metal_has)": "nearest O at 0.966 and 2.97 Å; its O has Zn at 2.04 Å (4 O), Zn at 2.07 Å (4 O), In at 2.36 Å (5 O)", "C_Q_MHz": {"r²SCAN": 0.306, "LAK": 0.308, "HSE06": 0.308}, "η": {"r²SCAN": 0.01, "LAK": 0.01, "HSE06": 0.01}}, {"nucleus": "¹⁷O of atom 159", "is": "a hydroxyl's O", "neighbours_(and_how_many_O_each_metal_has)": "Zn at 2.04 Å (4 O), Zn at 2.07 Å (4 O), In at 2.36 Å (5 O); H at 0.966 Å", "from_the_defect_Å": 0.97, "in_the_perfect_film": "Zn at 1.90 Å (4 O), Zn at 1.93 Å (4 O), In at 2.14 Å (5 O)", "moved_from_there_Å": 0.14, "in_the_perfect_film_in_r²SCAN": {"C_Q_MHz": 3.78, "η": 0.49}, "C_Q_MHz": {"r²SCAN": -6.77, "LAK": -7.05, "HSE06": -6.78}, "η": {"r²SCAN": 0.26, "LAK": 0.25, "HSE06": 0.25}}, {"nucleus": "⁶⁷Zn of atom 38", "is": "the nearest metal to an H on metal", "neighbours": "O at 1.90, 1.94 and 2.05 Å; H at 1.68 Å; nearest metal Zn at 2.74 Å", "from_the_defect_Å": 1.68, "in_the_perfect_film": "O at 1.93, 1.94, 1.97 and 2.05 Å; nearest metal Zn at 2.83 Å", "moved_from_there_Å": 0.15, "in_the_perfect_film_in_r²SCAN": {"C_Q_MHz": 26.4, "η": 0.23}, "C_Q_MHz": {"r²SCAN": 19.7, "LAK": 20.1, "HSE06": 20.3}, "η": {"r²SCAN": 0.5, "LAK": 0.49, "HSE06": 0.49}}], "other_atoms_within_4_Å": {"columns": "the atom (and its neighbours), its distance from the defect in Å, C_Q in MHz in the perfect film in r²SCAN, the same here in r²SCAN, LAK and HSE06, and η here in r²SCAN", "rows": ["Zn 65 (4 O and 1 H, was 4 O) 1.74 22.8 10.2 10.2 9.8 0.70", "In 10 (4 O and 1 H, was 5 O) 2.21 -181 233 231 249 0.18", "O 153 (In2GaZn) 2.40 2.81 4.08 3.98 4.16 0.12", "Ga 18 (4 O, was 5 O) 2.43 -19.9 -17.0 -16.9 -17.7 0.13", "Zn 55 (4 O) 2.52 -20.5 17.4 17.9 18.0 0.80", "O 85 (In2GaZn) 2.63 3.42 2.02 1.93 2.17 0.74", "In 8 (5 O) 2.81 -174 -289 -286 -310 0.17", "Zn 58 (4 O) 2.85 26.9 30.7 31.3 31.6 0.75", "O 91 (InGaZn2) 2.88 -2.45 -2.69 -2.63 -2.77 0.55", "O 72 (Zn4) 2.91 2.72 2.88 2.74 2.97 0.60", "O 156 (Zn4) 2.97 -0.83 -0.87 -0.82 -0.87 0.32", "O 160 (InGaZn) 2.97 5.41 5.38 4.96 5.56 0.60", "Zn 54 (4 O) 2.98 -20.2 -17.8 -18.0 -18.5 0.47", "O 84 (InGaZn) 2.99 5.70 5.87 5.46 6.11 0.50", "O 93 (GaZn3) 3.01 3.51 3.40 3.28 3.48 0.69", "O 137 (In2GaZn) 3.03 2.61 2.42 -2.37 2.55 0.96", "O 134 (In2Zn2) 3.05 -2.35 -2.79 -2.69 -2.86 0.45", "O 143 (InZn3) 3.11 4.01 4.21 3.98 4.35 0.21", "O 116 (InGaZn) 3.25 4.50 4.46 4.07 4.67 0.63", "Zn 70 (4 O) 3.39 -22.9 -24.7 -25.0 -26.1 0.38", "O 150 (GaZn2) 3.42 4.40 4.47 4.09 4.64 0.38", "O 141 (InZn2) 3.46 5.02 4.89 4.37 5.14 0.39", "O 77 (In3Zn) 3.52 -0.81 -1.73 -1.70 -1.86 0.20", "Zn 42 (4 O) 3.52 17.1 18.3 18.7 18.6 0.34", "Zn 56 (4 O) 3.56 -10.3 14.3 14.7 15.0 0.69", "O 115 (In2Zn2) 3.69 -3.41 -4.07 -3.86 -4.30 0.25", "Ga 28 (4 O) 3.69 10.3 11.8 11.7 12.1 0.76", "In 6 (6 O) 3.74 147 167 165 177 0.89", "O 101 (In2Ga) 3.91 5.73 5.75 5.28 6.06 0.60", "O 107 (In3Zn) 3.99 -2.60 -2.63 -2.50 -2.73 0.64"]}, "run_times": ["r²SCAN ground state, with core levels and field gradients, in VASP, 2 runs (162 to 163 atoms): 559 to 663 s each on 16 vCPUs (AMD EPYC).", "LAK ground state, with core levels and field gradients, in VASP (163 atoms): 798 s on 16 vCPUs (AMD EPYC).", "HSE06 ground state, with core levels and field gradients, in VASP (163 atoms): 2,427 s on 16 vCPUs (AMD EPYC)."]}